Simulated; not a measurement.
{"formula": "MgRuIrSn", "space_group": "F-43m", "property": "relaxed structure and formation energy", "method": {"name": "r²SCAN", "program": "our DFT code", "known_error": "On alloys and other crystals with few anions or none in our tests, it missed measured formation enthalpies by 0.05 eV per atom and volumes by 1.5% on average. Its competing phases and elements may have used any of our builds. Put on one zero, their energies agreed within 0.13 meV per atom in nine of ten, but about one magnetic run in fifty ended in another state."}, "notes": ["A learned potential took the relaxation's first steps, and DFT finished it. No distortion of lower symmetry was looked for, except any that an order of spins or orbitals brings, so the crystal may be unstable against one.", "The values with spin–orbit coupling rest on a further run, with no atom moved. All the others leave it out. In our tests on six compounds, our DFT code and VASP differed by 0.01 eV per atom on average in the coupling's effect on the formation energy.", "The hull is built from a list of measured and predicted phases of these elements, in the same method. Most of those were relaxed by a learned potential and then loosely by DFT, which in a few left the potential's cell as it was.", "In our tests the cohesive energies of 22 transition metals missed by 0.4 eV per atom on average, and a compound carries its elements' errors in proportion.", "The states at the Fermi level are averaged over about 0.1 eV.", "Our list of phases has no other structure of this formula, so none was compared.", "r²SCAN puts grey tin, the reference for Sn, about 0.1 eV per atom too far below white tin, the metal (against the real difference in Mehl et al., arXiv:2010.07168). So a metal's formation energy can be about 0.1 eV too high for each Sn atom, as our fit to measured intermetallics also finds, with a wide scatter. That changes its energy above the hull only where elemental Sn is a competing phase."], "values": {"formation_energy_eV_per_atom": -0.319, "energy_above_hull_meV_per_atom": 0, "cohesive_energy_eV_per_atom": 4.92, "band_gap_eV": 0.0, "states_at_fermi_level_per_eV_per_atom": 0.28, "unenhanced_sommerfeld_coefficient_mJ_per_K2_per_mol_of_atoms": 0.66, "density_g_per_cm3": 11.66, "volume_Å3_per_atom": 15.54, "magnetic_order": "none", "formation_energy_with_spin_orbit_eV_per_atom": -0.304, "band_gap_with_spin_orbit_eV": 0.0, "states_at_fermi_level_with_spin_orbit_per_eV_per_atom": 0.29, "dimensions_of_bonding": 3, "is_polar": false, "nearest_neighbours_Å": {"Mg–Ir": 2.72, "Mg–Ru": 2.72, "Ru–Sn": 2.72}, "neighbours": {"Mg": "4 Ru at 2.72 Å, 4 Ir at 2.72 Å and 6 Sn at 3.14 Å", "Ru": "4 Sn at 2.72 Å, 4 Mg at 2.72 Å and 6 Ir at 3.14 Å", "Ir": "4 Mg at 2.72 Å, 4 Sn at 2.72 Å and 6 Ru at 3.14 Å", "Sn": "4 Ru at 2.72 Å, 4 Ir at 2.72 Å and 6 Mg at 3.14 Å"}, "lowest_mixture_of_other_formulas": [{"formula": "Mg2IrSn", "space_group": "P6_3/mmc", "share_of_atoms": 0.375, "formation_energy_eV_per_atom": -0.452, "structure_is_from": "OQMD"}, {"formula": "Ru", "share_of_atoms": 0.25}, {"formula": "IrSn2", "space_group": "Fm-3m", "share_of_atoms": 0.188, "formation_energy_eV_per_atom": -0.298, "structure_is_from": "the Materials Project"}, {"formula": "Mg2Ir3Sn", "space_group": "P-3m1", "share_of_atoms": 0.188, "formation_energy_eV_per_atom": -0.427, "structure_is_by_analogy": true}], "energy_above_that_mixture_meV_per_atom": -14}, "structure": {"cell": {"a": 6.288}, "sites": [["Mg", "4a", 0, 0, 0], ["Ru", "4c", 0.25, 0.25, 0.25], ["Ir", "4d", 0.75, 0.75, 0.75], ["Sn", "4b", 0.5, 0.5, 0.5]], "relaxed_in": "r²SCAN", "before_relaxation": {"source": "a calculated one from the Open Quantum Materials Database", "space_group": "F-43m", "cell": {"a": 6.343}, "sites": [["Mg", "4a", 0, 0, 0], ["Ru", "4c", 0.25, 0.25, 0.25], ["Ir", "4d", 0.75, 0.75, 0.75], ["Sn", "4b", 0.5, 0.5, 0.5]]}}, "notes_on_the_results": {"notes": ["The formation energy is relative to hcp Mg, hcp Ru, fcc Ir and grey Sn.", "No lower state came from starting with parallel spins."]}, "run_times": {"relaxation_and_ground_state": ["The learned potential PET-MAD, first guess at the structure, which DFT may not use (4 atoms): 6 s on 4 vCPUs (AMD EPYC).", "Our DFT code, r²SCAN single point, 4 runs (4 atoms): from 5 s (8×8×8 k-mesh, light settings) to 8 s (8×8×8 k-mesh, spin-polarised, light settings) on 4 vCPUs (AMD EPYC), summing to 26 s.", "Our DFT code, r²SCAN relaxation, 2 runs (4 atoms, 4 steps): 9 s (9×9×9 k-mesh) and 18 s (15×15×15 k-mesh) on 4 vCPUs (AMD EPYC).", "Our DFT code, r²SCAN single point with band energies (4 atoms, 9×9×9 k-mesh, bands at 132 k-points): 10 s on 4 vCPUs (AMD EPYC).", "Our DFT code, r²SCAN single point with density of states (4 atoms, 13×13×13 k-mesh): 11 s on 4 vCPUs (AMD EPYC).", "Our DFT code, r²SCAN+SOC single point with density of states (4 atoms, 13×13×13 k-mesh): 12 s on 16 vCPUs (AMD EPYC).", "Together these used 8.5 vCPU-minutes."]}}